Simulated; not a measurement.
{"formula": "MgPdGa3", "space_group": "P2_1/c", "property": "orbital make-up of the electronic states", "method": {"name": "r²SCAN, with Löwdin's projections of the states", "program": "our DFT code", "known_error": "In our tests on 61 crystals, our DFT code and VASP agreed within 0.05 eV on a centre and 1 point on a share nine times in ten, but another choice of orbitals often changes a share by 10 to 60% of itself, and typically moves a centre by 0.1 eV, or by 0.3 for an early metal's d and 0.7 for a metal's p."}, "notes": ["Our DFT code projects the states on free atoms' orbitals, made orthogonal by Löwdin's method, and our own script averages over energy, so counts and shares are approximate.", "A shell's centre is the mean energy of the middle 80% of its filled states, over all its element's atoms, and its marks are the means around their 10% and 90% points. Its count includes its share of the bonds, so a formally empty shell has one too.", "Energies are from the Fermi level, and states are counted down to −12 eV, or −17 for Ga 4s and Ga 4p. A shell may have gaps between its marks, so its centre is a mean and needn't be a level. Weight in a distant band can pull a mark far out, and the centre too.", "Densities of states are of both spins, and are converged to about 5%, except beside narrow peaks and in dips. Those at the Fermi level are averaged over about 0.1 eV, so beside a steep edge they take in its tail.", "The rest of the states lies in shells that aren't named, such as most elements' outer s, or in no orbital, as between the atoms. Most metals' empty p shells aren't projected on, so their neighbours' counts and shares take in part of that weight."], "structure": {"cell": {"a": 6.286, "b": 6.116, "c": 9.187, "beta": 102.75}, "sites": [["Mg", "4e", 0.1614, 0.0474, 0.2471], ["Pd", "4e", 0.4505, 0.7533, 0.6708], ["Ga", "4e", 0.0539, 0.712, 0.0198], ["Ga", "4e", 0.2987, 0.5529, 0.3813], ["Ga", "4e", 0.3686, 0.1461, 0.5602]], "relaxed_in": "r²SCAN", "starting_structure": "a calculated one from the Alexandria database"}, "values": {"filled_shells": {"Pd 4d": {"electrons_per_atom": 9.3, "centre_eV": -3.92, "lower_mark_eV": -5.4, "upper_mark_eV": -2.4}, "Ga 4s": {"electrons_per_atom": 1.2, "centre_eV": -6.37, "lower_mark_eV": -9.9, "upper_mark_eV": -1.4}, "Ga 4p": {"electrons_per_atom": 2.3, "centre_eV": -3.79, "lower_mark_eV": -8.4, "upper_mark_eV": -0.7}}, "states_at_the_fermi_level_per_eV_per_atom": 0.3, "mean_states_per_eV_per_atom_in_ranges_from_the_fermi_level": {"−1.5 to 0 eV": 0.33, "−0.3 to 0 eV": 0.29, "0 to 0.3 eV": 0.32, "0 to 1.5 eV": 0.33}, "shares_at_the_fermi_level_percent": {"Ga 4p": 57, "Ga 4s": 20, "Pd 4d": 11, "the rest": 11}, "states_at_the_fermi_level_per_eV_per_atom_of_its_element": {"Pd 4d": 0.17, "Ga 4s": 0.1, "Ga 4p": 0.28}}, "ground_state": {"method": "r²SCAN", "program": "our DFT code", "energy_above_hull_meV_per_atom": 78, "magnetic_order": "none"}, "notes_on_the_results": {"notes": ["Within 1.5 eV of the Fermi level the density of states, per eV and atom and averaged over about 0.1 eV, is highest (0.39) at −1.45 eV. Within 1.5 eV of the Fermi level it is lowest (0.28) at −0.25 eV."]}, "run_times": {"this_property": ["Our DFT code, r²SCAN single point with density of states (20 atoms, 144 k-points, 968-point k-mesh for the density of states): 2.0 min on 16 vCPUs (Intel Xeon)."]}}